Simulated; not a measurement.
{"formula": "KSbF4", "space_group": "Pmmn", "property": "lattice thermal conductivity", "of": {"temperature_K": 300}, "method": {"name": "the phonons' Boltzmann equation by relaxation times, with three-phonon and isotope scattering, and wave-like tunnelling between branches, on forces from r²SCAN", "program": "The DFT code and phono3py 4.13, with our own scripts for the force constants", "known_error": "In our tests near 300 K, some in PBEsol, crystals that were too anharmonic for this method or had imaginary modes came out at 0.3 to 4 times the measured value."}, "notes": ["An element's sites are numbered in the order in which the structure lists them.", "Wavevectors q are in the reciprocal axes of the conventional cell.", "The values leave out spin–orbit coupling.", "The remaining notes are on the crystal's structure and ground state.", "The gap of a halide in r²SCAN is typically 25 to 35% too narrow, by our tests."], "caution": "Some of these results are doubtful; see the notes after them.", "structure": {"origin_choice": 2, "cell": {"a": 11.538, "b": 16.164, "c": 4.542}, "sites": [["K", "4c", 0, 0, 0], ["K", "4e", 0.25, 0.1332, 0.3908], ["Sb", "4e", 0.25, 0.5958, 0.5718], ["Sb", "4f", 0.4998, 0.25, 0.9452], ["F", "4e", 0.25, 0.5398, 0.9524], ["F", "4f", 0.0787, 0.25, 0.3297], ["F", "8g", 0.0959, 0.651, 0.8104], ["F", "8g", 0.117, 0.1587, 0.8793], ["F", "8g", 0.1319, 0.5082, 0.482]], "relaxed_in": "r²SCAN", "starting_structure": "a measured one from the Crystallography Open Database"}, "values": {"conductivity_W_per_m_K": null}, "ground_state": {"method": "r²SCAN", "program": "dft", "energy_above_hull_meV_per_atom": 0, "magnetic_order": "none"}, "notes_on_the_results": {"notes": ["The conductivity isn't settled, since the fitted force constants give imaginary phonons, among them one of 12i cm⁻¹ at q = (1/2, 1/2, 1/2) (in the Brillouin zone of Pmmn), with 57% of its kinetic energy on F (37% on F3 and 11% on F1) and 39% on Sb (22% on Sb2 and 17% on Sb1), so the crystal may be unstable at 0 K in this method, though the error from the fit or the k-points can be as large in a soft mode.", "With the imaginary modes simply left out, phono3py gives 0.65 W/(m K) at 300 K, as a mean over directions, with principal values from 0.52 to 0.79. That is by relaxation times and tunnelling, and without four-phonon scattering. It may be far off, and counts as no value. In our test in DFT, five real crystals with modes of up to 110i cm⁻¹ came out at 0.3 to 1.9 times their measured conductivities.", "Its harmonic spectrum, by frozen waves, leaves it unsettled whether any mode is imaginary. The lowest came out at 8i cm⁻¹ at q = (1/2, 1/2, 1/2)."]}, "run_times": {"this_property": ["Drawing of randomly displaced supercells: 3 s on 4 vCPUs (AMD EPYC).", "r²SCAN single point, 40 runs: from 12 s (144 atoms, 1 k-point) to 1.7 min (240 atoms, 2 k-points) on 16 vCPUs, summing to 26 min.", "r²SCAN DFPT permittivity and Born charges with their ground state (48 atoms, 12 k-points, further k-points of its own for the field's response): 65 s on 16 vCPUs (Intel Xeon).", "phono3py, harmonic phonons, after a fit of force constants to given forces (48 atoms, 99 q-points): 3.6 min on 16 vCPUs (AMD EPYC).", "phono3py, phonon Boltzmann transport by relaxation times with three-phonon scattering, after a fit of force constants to given forces (48 atoms, 99 q-points): 7.0 min on 16 vCPUs (AMD EPYC).", "Together these used 10 vCPU-hours."]}}